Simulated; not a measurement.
{"film": "amorphous In–Ga–Zn oxide (In:Ga:Zn = 10:1:1)", "defect": "one added Cl", "series": "Added Cl atoms in amorphous In–Ga–Zn oxide (In:Ga:Zn = 10:1:1), from site to site", "method": "Plane-wave PAW DFT in our DFT code, at the one k-point (¼, ¼, ¼) and at the film's own fixed lattice. r²SCAN found the structures, with the middle of a smooth cutoff at 330 eV in the searches and then at 540 eV. HSE06, DD-PBE0 and HISS are single points at those structures, at 510 eV. DD-PBE0 has 1/ε∞ = 0.25 of exact exchange, by the film's calculated ε∞, and HISS is a double range-separated hybrid. An even number of electrons was relaxed without spin, and then tested for a lower magnetic state in r²SCAN, but not in the hybrids. \"HSE06, relaxed\" is no single point, but has each structure converged again in HSE06. At each charge DFT relaxed starting structures about the site. Where a first round of those gave a form of the wanted sort, with an even number of electrons, a learned potential proposed more. The lowest form of that sort was taken, which needn't be the lowest in the cell. Where hops were searched, it then settled, step by step, into any lower minimum that it reaches with its charge kept, either over less than 0.2 eV or, if that minimum is no hop away, by a way no higher than its lowest hop. The film wasn't annealed about it. Only the ion Cl⁻ was searched, between the film's atoms or in the place of an O that it pushes out. The first starts lay within about 3.5 Å of the chosen O, and were followed wherever they relaxed to. A formation energy has the Fermi level at the same method's conduction edge, counts Cl from ½Cl₂ at rest, and has Kumagai and Oba's correction for a charge's images. The edges are from a 2×2×2 mesh through Γ. Electrons that spread over more than a quarter of the atoms are the band's, and give no value. Atoms' charges and spins, lengths and harmonic wavenumbers are r²SCAN's, the last with all but the defect's own atoms held. A free energy adds the ideal gases, those atoms' modes and an O₂'s spin states, less the chosen O's three modes for each O of the film that those atoms include or replace, and no other change in the film's vibrations or edges. To see whether the glass itself had relaxed, each of r²SCAN's forms was undone and relaxed, which can miss a gain. A form one hop away wasn't, and may include one. It's the end of a hop that was recorded, and others may end lower. In, Ga and Zn count as bonded to O, F or N within 2.65, 2.35 and 2.5 Å, and to Cl within 0.35 more. Two anions are bonded within 2.1 Å, or 2.3 with Cl. A metal's count of O leaves out an added O₂. Its bond to O is broken or made if it passes that length by 0.15 Å on both sides. Coordinates are in Å from the middle of the defect's anions, or from the O that has most of a lone hole, as are a form's distances to the chosen site and to other forms. The film's change leaves out any atom that is added or taken out, with its bonds.", "film's_making": "The film is modelled by 7 cubic, periodic and stoichiometric cells of 177 atoms, with no surface and no hydrogen of their own. A learned potential cooled each from a melt, at 30 K/ps from 1,900 to 700 K, at no pressure. Most compositions were cooled more slowly, but those like this one then tend to crystallise. 1 more of this film's cells was dropped for beginning to crystallise. r²SCAN relaxed the cells to zero pressure, though a cube keeps a shear stress of about 1 GPa, and aged them: it put a vacancy (neutral, and +2) or a proton at each O, or a hydride beside each metal atom, relaxed, undid that and relaxed again, and kept any form that was over 0.04 eV lower with no O–O or metal–metal bond. A wider search can still find lower ones. A sputtered or ALD film isn't made so, and its structure may differ.", "known_errors": "At 30 sites of ten such defects in three compositions, r²SCAN's search was repeated with up to twice the starts and other random shakes. Of their 55 forms, 51 kept their energy within 0.05 eV. The other four differed by 0.3 to 0.5 eV (20 to 35% of r²SCAN's mean gap), two each way, so a search can miss a lower form. In cells four times as large, relaxed again in r²SCAN at the lower cutoff and with no new search, 55 formation energies moved by 0.13 eV, and 39 levels by 0.12 (root mean squares; both about 9% of that gap). Those of charged added O, of two holes and of two trapped electrons moved by up to 0.5. At the same structures, 16 r²SCAN levels differed in VASP by 0.04 eV, and 47 formation energies by 0.08 (root mean squares; 3 and 6% of that gap).", "lab_check": "No energy or level of this defect in an amorphous film was compared with a measurement, so those and their trends with composition are unchecked. In crystals, the enthalpies of making ZnCl₂, GaCl₃ and InCl₃ from their metals' oxides and Cl₂, with O₂ given off, were compared with measured ones, at 298 K and with r²SCAN's harmonic modes. HSE06's were 0.06 eV off for each Cl (a root mean square; 25% of these small enthalpies), within our bar of 0.2 eV, r²SCAN's 28%, DD-PBE0's 24% and HISS's 9%. HSE06's changes between metals were off by 12% of the measured changes, within our bar of 50%. None has dispersion, which would lower these open crystals, so errors may cancel there. HSE06's gap of amorphous InGaZnO₄ is 21% under measured ones, and DD-PBE0's and HISS's are 8 to 9% over.", "cell": {"atoms": "In60 Ga6 Zn6 O105", "side_Å": 13.31, "film's_density_g/cm³": 6.57}, "site": "cell 2, site 77, an O that was chosen at random, apart from its cell's others", "cell's_gap_eV": {"r²SCAN": 1.1, "HSE06": 2.11, "DD-PBE0": 2.8, "HISS": 3.0, "HSE06, relaxed": 2.17}, "calculated_static_permittivity_in_the_correction": 14.6, "charges": [{"charge": "−1", "starting_structures": "45", "it_is": "a chloride ion", "its_anions": [{"atom": "Cl", "its_metals_(and_how_many_O_each_has)": "In at 2.59 Å (5 O), In at 2.82 Å (5 O), In at 2.86 Å (5 O), In at 2.91 Å (5 O)", "Bader_charge_e": -0.68}], "from_the_chosen_site_Å": 3.96, "film's_change": {"furthest_move": "O by 2.37 Å", "move_over_0.5_Å": "2 O and 1 In", "bonds_broken": "4 In–O and 1 Zn–O", "bonds_made": "2 In–O and 1 Zn–O"}, "atoms_within_3.5_Å_xyz": "Cl 0.00 0.00 0.00; In 0.77 -0.63 2.39; In -2.40 1.42 0.35; In 2.81 0.42 -0.28; O -1.48 -2.03 1.40; O -0.14 -1.09 -2.66; In -0.26 -2.90 -0.09; O -1.42 2.04 -1.63; Zn -0.82 0.64 -2.88; O 2.61 -0.11 1.66; O -0.98 2.91 0.93; O 2.13 2.34 -0.63; O 1.20 -2.59 1.52; In 0.27 3.24 -1.00", "its_own_atoms'_wavenumbers_cm⁻¹": [245, 177, 137], "formation_energy_eV": {"r²SCAN": 0.28, "HSE06": 0.38, "DD-PBE0": 0.06, "HISS": -0.34, "HSE06, relaxed": 0.35}, "of_which_the_images'_correction_in_r²SCAN_eV": 0.06, "to_add_for_a_free_energy_eV": {"against": "1 bar of Cl₂", "100 °C": 0.34}}], "note_on_the_runs": "A run of rough relaxations has up to four, with the time of all and the steps of the longest.", "run_times": ["rough r²SCAN relaxations of a search, in our DFT code, 13 runs (177 to 178 atoms): 73 to 2,284 s each on 4 vCPUs (AMD EPYC, Intel Xeon).", "relaxations with a learned potential, and not DFT (178 atoms): 8 s on one shared H100.", "r²SCAN relaxation and single point, in our DFT code, 2 runs (177 to 178 atoms): 276 to 323 s each on 8 vCPUs (AMD EPYC, Intel Xeon).", "single points in HSE06, DD-PBE0, HISS, with the search for lower states, in our DFT code (178 atoms): 44 s on one H100.", "HSE06 relaxation and single point, in our DFT code (178 atoms): 35 s on one H100.", "r²SCAN force constants by finite differences, in our DFT code, 2 runs (177 to 178 atoms): 270 to 409 s each on 8 vCPUs (AMD EPYC).", "the molecule Cl₂ in each method, with its modes, in our DFT code (2 atoms): 186 s on 8 vCPUs (Intel Xeon).", "rough r²SCAN relaxations of a search, in our DFT code (177 atoms): 32 s on 8 vCPUs (AMD EPYC).", "single points in HSE06, DD-PBE0, HISS, with the search for lower states, in our DFT code (177 atoms): 40 s on one H200.", "HSE06 relaxation and single point, in our DFT code (177 atoms): 27 s on one H200.", "single points in r²SCAN, HSE06, DD-PBE0, HISS, with the search for lower states, in our DFT code (177 atoms): 156 s on one H200.", "single points in HSE06, with the search for lower states, in our DFT code (177 atoms): 43 s on one H200."]}